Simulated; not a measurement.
{"formula": "Hf2FeAs2", "space_group": "P6_3/mmc", "property": "orbital make-up of the electronic states", "method": {"name": "r²SCAN, with Löwdin's projections of the states", "program": "our DFT code", "known_error": "In our tests on 61 crystals, our DFT code and VASP agreed within 0.05 eV on a centre and 1 point on a share nine times in ten, but another choice of orbitals often changes a share by 10 to 60% of itself, and typically moves a centre by 0.1 eV, or by 0.3 for an early metal's d and 0.7 for a metal's p."}, "notes": ["Our DFT code projects the states on free atoms' orbitals, made orthogonal by Löwdin's method, and our own script averages over energy, so counts and shares are approximate.", "A shell's centre is the mean energy of the middle 80% of its filled states, over all its element's atoms, and its marks are the means around their 10% and 90% points. Its count includes its share of the bonds, so a formally empty shell has one too.", "Energies are from the Fermi level, and states are counted down to −12 eV, or −17 for Hf 5d, As 4s and As 4p. A shell may have gaps between its marks, so its centre is a mean and needn't be a level. Weight in a distant band can pull a mark far out, and the centre too.", "Densities of states are of both spins, and are converged to about 5%, except beside narrow peaks and in dips. Those at the Fermi level are averaged over about 0.1 eV, so beside a steep edge they take in its tail.", "The rest of the states lies in shells that aren't named, such as most elements' outer s, or in no orbital, as between the atoms. Most metals' empty p shells aren't projected on, so their neighbours' counts and shares take in part of that weight.", "These states are calculated without spin–orbit coupling, which would split Hf 5d.", "The remaining notes are on the crystal's structure and ground state.", "r²SCAN puts the magnetic metals Cr, Fe and Co too low in energy beside many of their compounds, so one that has been made can seem unstable, most of all where that element is among its competing phases.", "A non-collinear magnetic order, of which none was calculated, may be lower.", "r²SCAN can give a metal moments that are too large, or that the real one lacks, and can choose the wrong order."], "caution": "The crystal's structure or ground state is in some doubt; see the notes after the results.", "values": {"filled_shells": {"Hf 5d": {"electrons_per_atom": 3.2, "centre_eV": -3.15, "lower_mark_eV": null, "upper_mark_eV": -0.5}, "Fe 3d": {"electrons_per_atom": 7.0, "centre_eV": -1.89, "lower_mark_eV": -4.4, "upper_mark_eV": -0.5}, "As 4s": {"electrons_per_atom": 1.5, "centre_eV": -12.32, "lower_mark_eV": -13.2, "upper_mark_eV": -9.9}, "As 4p": {"electrons_per_atom": 3.8, "centre_eV": -4.48, "lower_mark_eV": -6.5, "upper_mark_eV": -2.1}}, "states_at_the_fermi_level_per_eV_per_atom": 0.49, "mean_states_per_eV_per_atom_in_ranges_from_the_fermi_level": {"−1.5 to 0 eV": 0.67, "−0.3 to 0 eV": 0.57, "0 to 0.3 eV": 0.53, "0 to 1.5 eV": 0.42}, "shares_at_the_fermi_level_percent": {"Hf 5d": 47, "Fe 3d": 35, "As 4p": 10, "As 4s": 1, "the rest": 7}, "states_at_the_fermi_level_per_eV_per_atom_of_its_element": {"Hf 5d": 0.58, "Fe 3d": 0.86, "As 4s": 0.013, "As 4p": 0.12}}, "structure": {"cell": {"a": 4.043, "c": 12.076}, "sites": [["Hf", "4f", "1/3", "2/3", 0.6175], ["Fe", "2b", 0, 0, 0.25], ["As", "2a", 0, 0, 0], ["As", "2c", "1/3", "2/3", 0.25]], "relaxed_in": "r²SCAN", "starting_structure": "a calculated one from the Alexandria database"}, "ground_state": {"method": "r²SCAN", "program": "our DFT code", "energy_above_hull_meV_per_atom": 174, "magnetic_order": "antiferromagnetic"}, "notes_on_the_results": {"notes": ["Part of Hf 5d lies far down, among the s bands, which pull its lower mark down to −8.7 eV, so that isn't given as a value.", "Within 1.5 eV of the Fermi level the density of states, per eV and atom and averaged over about 0.1 eV, is highest (0.95) at −0.50 eV. It stays above half of that from −2.48 to −0.08 eV, which reaches beyond those 1.5 eV. Within 1.5 eV of the Fermi level it is lowest (0.092) at +0.50 eV.", "The remaining notes are on the crystal's structure and ground state.", "In its magnetic order, a distortion strains the crystal by up to 0.2% and shifts atoms by up to 0.02 Å, which is averaged out in the structure that is given."]}, "run_times": {"this_property": ["Our DFT code, r²SCAN single point with density of states (40 atoms, 75 k-points, 480-point k-mesh for the density of states, spin-polarised): 16 min on 16 vCPUs (Intel Xeon)."]}}